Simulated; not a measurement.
{"formula": "Sr2CaPd6PtB2", "space_group": "R-3m", "property": "plasma frequency and Fermi velocity", "method": {"name": "r²SCAN", "program": "The DFT code and BoltzTraP2 26.3.1", "known_error": "In our tests on 28 metals, its plasma frequencies missed the measured ones by 13% in the median and were mostly too high, most of all in the magnets Fe and FeSn, at 1.7 and 2.6 times the measured."}, "notes": ["BoltzTraP2 interpolated the bands from 2128 irreducible k-points. The sums over the Fermi surface are at 300 K, without spin–orbit coupling. The plasma frequency is Drude's, unscreened. All electrons are taken to have one mean free path λ, which isn't calculated. Correlations that make electrons heavier are left out."], "structure": {"cell": {"a": 5.548, "c": 23.204}, "sites": [["Sr", "6c", 0, 0, 0.1437], ["Ca", "3a", 0, 0, 0], ["Pd", "18h", 0.1647, 0.8353, 0.3959], ["Pt", "3b", 0, 0, 0.5], ["B", "6c", 0, 0, 0.3309]], "relaxed_in": "r²SCAN", "starting_structure": "a calculated one from the Open Quantum Materials Database"}, "values": {"plasma_frequency_eV": 2.57, "rms_fermi_velocity_1e5_m_per_s": 4.76, "resistivity_times_mean_free_path_1e-16_ohm_m2": 38.8, "lowest_plasma_frequency_eV": 2.0, "highest_plasma_frequency_eV": 3.43, "resistivity_times_mean_free_path_along_best_axis_1e-16_ohm_m2": 23.8, "resistivity_times_mean_free_path_along_worst_axis_1e-16_ohm_m2": 56.5}, "ground_state": {"method": "r²SCAN", "program": "dft", "energy_above_hull_meV_per_atom": 19, "magnetic_order": "none"}, "notes_on_the_results": {"notes": ["The plasma frequency is 2.00 eV in the ab plane and 3.43 along c, with a root mean square of 2.57. On their own k-mesh, these sums have 0.19 states per eV and atom at the Fermi level.", "The resistivity times λ is 56.5 × 10⁻¹⁶ Ω m² in the ab plane and 23.8 along c, with a harmonic mean of 38.8."]}, "run_times": {"this_property": ["r²SCAN single point with band energies (12 atoms, 196 k-points, bands at 48 k-points): 18 s on 4 vCPUs (AMD EPYC).", "r²SCAN single point with band energies, 9 runs (12 atoms, 196 k-points): from 9 s (bands at 132 k-points) to 31 s (bands at 1,064 k-points) on 16 vCPUs (AMD EPYC), summing to 3.4 min.", "BoltzTraP2, band interpolation and Boltzmann transport, 5 runs (12 atoms, 4 bands): from 3 s (48 irreducible k-points) to 31 s (2,128 irreducible k-points) on 4 vCPUs (Intel Xeon), summing to 50 s.", "Together these used 59 vCPU-minutes."]}}